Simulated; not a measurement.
{"film": "amorphous In–Zn oxide (In:Zn = 1:1)", "defect": "one added H", "series": "Added H atoms in amorphous In–Zn oxide (In:Zn = 1:1), from site to site", "method": "Plane-wave PAW DFT in our DFT code, at the one k-point (¼, ¼, ¼) and at the film's own fixed lattice. r²SCAN found the structures, with the middle of a smooth cutoff at 330 eV in the searches and then at 540 eV. HSE06, DD-PBE0 and HISS are single points at those structures, at 510 eV. DD-PBE0 has 1/ε∞ = 0.248 of exact exchange, by the film's calculated ε∞, and HISS is a double range-separated hybrid. An even number of electrons was relaxed without spin, and then tested for a lower magnetic state in r²SCAN, but in the hybrids only at saddles with a narrow gap. \"HSE06, relaxed\" is no single point, but has each structure converged again in HSE06. At each charge DFT relaxed starting structures about the site, and for a full shell that stayed there a learned potential proposed more. The lowest form at the site was taken, which needn't be the lowest in the cell. Where hops were searched, it then settled, step by step, into any lower minimum that it reaches with its electrons kept, either over less than 0.2 eV or, if that minimum is no hop away, by a way no higher than its lowest hop. Values are for the settled form unless they say otherwise. H was searched throughout one sphere, of radius 3.5 Å about an O, so its forms lie at different places. At +1 it's a hydroxyl. At −1 it was searched as H⁻ on metal, and separately as a hydroxyl beside two electrons that metals trap within 4.2 Å of the H, and a level takes the lower of those in each method unless it says otherwise. That second search mostly began by drawing two metals together as the O between them made way. It had no learned potential, hops or settling, so how fast its form arises is unknown, and charge 0 wasn't started from it. A hop moves an O or H by over 1.5 Å to another site, or changes what an H is bonded to. It keeps any trapped electrons at every minimum and saddle on its way, and in r²SCAN has a barrier back of at least 0.15 eV. Its barrier is r²SCAN's highest saddle over the start, with no zero-point energy or correction for images. Where it has several, those within 0.1 eV of that one were tested too, and some lower ones, as where its prefactor is large. Its rate adds the waiting time over any of them that lengthens the wait by a quarter or more in some method. An untested one may still be the slowest. A rate is along that one way, and counts no time in any minimum but the start. A hop's end may fall further. A single hop may be undone, so these aren't the activation energies of diffusion. Climbing-image nudged elastic bands (NEBs) ran towards the likeliest neighbouring minima. A saddle was sought at each hump, and any that converged was relaxed down both sides, until saddles, or NEBs with no hump, joined the two ends, or a few rounds had run. The lowest hops found are given, with each sort of end in turn. Rates are from harmonic transition-state theory with quantum modes and no thermal expansion, times Skodje and Truhlar's tunnelling factor for a parabolic barrier. A prefactor is one saddle's rate divided by exp(−barrier/kT), so it includes the zero-point energy, which the barrier leaves out. Every method's rate has r²SCAN's prefactor, in which any other mode within 15 cm⁻¹ of zero counts as 15. The modes are the whole cell's, at the lower cutoff. Structures and charges are r²SCAN's. In, Ga and Zn count as bonded to O within 2.65, 2.35 and 2.5 Å, and to H within 2.45, 2.2 and 2.25. A bond to O is broken or made if it passes that by 0.15 Å on both sides. Coordinates are in Å from the O, the vacant site, the H or the middle of two H.", "film's_making": "The film is modelled by 7 cubic, periodic and stoichiometric cells of 162 atoms, with no surface and no hydrogen of their own. A learned potential cooled each from a melt, at 10 K/ps from 1,900 to 700 K, at no pressure. 5 more of this film's cells were dropped for beginning to crystallise. r²SCAN relaxed the cells to zero pressure, though a cube keeps a shear stress of about 1 GPa, and aged them: it put a vacancy (neutral, and +2) or a proton at each O, or a hydride beside each metal atom, relaxed, undid that and relaxed again, and kept any form that was over 0.04 eV lower with no O–O or metal–metal bond. A wider search can still find lower ones. A sputtered or ALD film isn't made so, and its structure may differ.", "known_errors": "At 34 sites r²SCAN's search was repeated with twice the effort and another seed. Of their 50 lowest barriers, 37 stayed within 0.05 eV. The rest moved by a median of 24%, and three several-fold, mostly as the defect began in another form. At the full cutoff and with opposite finite differences, 12 hops' r²SCAN prefactors moved by 0.08 of a decade (root mean square; 20%), but the harmonic approximation itself wasn't tested. Converged again in cells eight times as large, in r²SCAN at the lower cutoff, 61 barriers moved by 0.10 eV (root mean square; 12% of their mean), and most where the defect rearranges the film widely. Nine more had saddles whose filled level lay over r²SCAN's conduction edge or within 0.3 eV of it, and at least four of those ionised. Even with their electrons kept at the defect, the nine fell by 25% on average (17% in HSE06 at those structures), and two by over 75%. At the same structures, 31 r²SCAN barriers differed in VASP by 0.05 eV (root mean square; 6%). Against the RPA at the same structures, 36 barriers of defects with H were on average 12% lower in r²SCAN, and 7 to 8% in HSE06 and DD-PBE0, while HISS's scattered by 12%. For 24 of bare vacancies, the root mean square difference was 5% in HSE06 and DD-PBE0, 10% in r²SCAN and 14% in HISS. ", "lab_check": "We found no measurement of single hops in a film, or of H⁻'s, so only H⁺'s long-range diffusion was tested. For H⁺ in crystalline In₂O₃, HSE06's diffusivity at 450 °C was 6 times the measured one, within our bar of 30 times, but its activation energy was 44% (0.21 eV) too high, which misses our bar of 25%. In amorphous InGaZnO₄, HSE06's diffusivity (a geometric mean of eight cells) was off from four measured ones by a factor of 12 (from the logarithms' root mean square), within the bar of 30, being about 12 times too low at 100 °C and 19 times too high at 400. Its activation energy was 54% (0.44 eV) over the slope through those four, which misses the bar of 25%, and the other methods' were 46 to 68% over. The search was widened after the first comparison, in which HSE06 had a factor of 14 and 61%. The four are from one study, by way of a later paper's figure, of films rich in H whose ratio we took to be 1:1:1, and don't lie on one line: deuterium's slope up to 200 °C is 0.89 eV, and H's from 300 °C is 1.29. In crystalline ZnO, where we set no bar as measured slopes disagree, HSE06's diffusivity at 300 °C was about 85 times two measured ones, which traps may lower. Models of films' anneals and transistors' drift that were built on like calculations have missed their tests against measurements.", "cell": {"atoms": "In36 Zn36 O90", "side_Å": 12.68, "film's_density_g/cm³": 6.32}, "site": "cell 3, site 123, an O that was chosen at random, apart from its cell's others", "charges": [{"charge": "+1", "start": {"hydrogen_is": "a hydroxyl", "hydrogen": [{"nearest_O_Å": 1.024, "next_O_Å": 1.47, "between_those_O_Å": 2.49, "nearest_O's_metals": "Zn at 1.97 Å (4 O), Zn at 2.06 Å (4 O), Zn at 2.46 Å (5 O)", "Bader_charge_e": 0.61}]}, "search": "16 relaxations at neighbouring places, 35 NEBs and 42 saddles", "hops": [{"hop": "the proton moves to another O", "saddles_on_the_way": 7, "at_the_highest": "H turns on its O", "H_moves_Å": [3.16], "film's_change": {"furthest_move": "Zn by 1.34 Å", "move_over_0.5_Å": "4 Zn and 4 O", "bonds_broken": "2 In–O and 4 Zn–O", "bonds_made": "7 Zn–O"}, "saddle": {"its_unstable_mode_moves_most": "H", "hydrogen": [{"nearest_O_Å": 0.971, "next_O_Å": 2.05, "between_those_O_Å": 2.65, "nearest_O's_metals": "Zn at 1.93 Å (5 O), Zn at 1.94 Å (4 O), Zn at 2.35 Å (5 O)", "Bader_charge_e": 0.57}], "atoms_within_3.5_Å_of_the_moving_H_xyz": "H 0.00 0.00 0.00; O 0.65 0.53 0.49; O -0.24 0.35 -2.00; O -0.89 -1.87 0.44; Zn 1.88 -0.96 0.61; Zn -0.65 1.35 1.66; Zn 1.60 1.06 -1.59; In -0.86 -1.75 -1.70; O -2.48 0.50 0.90; In -2.20 1.27 -1.05; O 2.72 -0.44 -1.09; O -1.28 2.79 0.19; Zn -2.74 -1.47 1.13; O -2.84 -0.65 -1.88", "imaginary_wavenumber_cm⁻¹": 318}, "end": {"hydrogen_is": "a hydroxyl", "hydrogen": [{"nearest_O_Å": 1.022, "next_O_Å": 1.56, "between_those_O_Å": 2.56, "nearest_O's_metals": "Zn at 2.13 Å (5 O), In at 2.22 Å (5 O), In at 2.24 Å (6 O)", "Bader_charge_e": 0.62}]}, "end_over_the_start_eV": {"r²SCAN": 0.21, "HSE06": 0.21, "DD-PBE0": 0.21, "HISS": 0.28, "HSE06, relaxed": 0.2}, "barrier_eV": {"r²SCAN": 0.8, "HSE06": 0.89, "DD-PBE0": 0.89, "HISS": 1.05, "HSE06, relaxed": 0.89}, "barrier's_range_across_methods": {"eV": 0.25, "percent_of_their_mean": 28}, "zero-point_change_eV": -0.07, "other_saddles_that_slow_it": [{"over_r²SCAN's_highest_eV": {"r²SCAN": -0.18, "HSE06": -0.23, "DD-PBE0": -0.22, "HISS": -0.33}, "imaginary_wavenumber_cm⁻¹": 104, "zero-point_change_eV": -0.03, "prefactor_THz": {"100 °C": 38.0, "250 °C": 44.0, "400 °C": 49.0}}], "rates": {"100 °C": {"prefactor_THz": 370.0, "log10_of_the_rate_per_second": {"r²SCAN": 3.7, "HSE06": 2.5, "DD-PBE0": 2.6, "HISS": 0.4, "HSE06, relaxed": 2.6}, "range_in_decades": 3.3, "H's_rate_over_D's": 1.0}, "250 °C": {"prefactor_THz": 350.0, "log10_of_the_rate_per_second": {"r²SCAN": 6.8, "HSE06": 5.9, "DD-PBE0": 6.0, "HISS": 4.4, "HSE06, relaxed": 6.0}, "range_in_decades": 2.3, "H's_rate_over_D's": 1.0}, "400 °C": {"prefactor_THz": 360.0, "log10_of_the_rate_per_second": {"r²SCAN": 8.4, "HSE06": 7.8, "DD-PBE0": 7.9, "HISS": 6.7, "HSE06, relaxed": 7.9}, "range_in_decades": 1.7, "H's_rate_over_D's": 1.0}}, "notes": ["Its rates, and H's over D's (in r²SCAN), count the other saddle given too, while the barrier and the prefactor beside them are those of r²SCAN's highest alone. A height over it is from single points at both saddles, as the search left them, with spin tested only at a narrow gap. Relaxed HSE06 takes HSE06's."]}, {"hop": "the proton moves to another O", "saddles_on_the_way": 2, "at_the_highest": "H turns on its O", "H_moves_Å": [2.57], "film's_change": {"furthest_move": "Zn by 0.48 Å", "bonds_made": "1 In–O and 2 Zn–O"}, "saddle": {"its_unstable_mode_moves_most": "H", "hydrogen": [{"nearest_O_Å": 0.978, "next_O_Å": 1.99, "between_those_O_Å": 2.78, "nearest_O's_metals": "In at 2.09 Å (5 O), Zn at 2.19 Å (5 O), In at 2.43 Å (6 O)", "Bader_charge_e": 0.55}], "atoms_within_3.5_Å_of_the_moving_H_xyz": "H 0.00 0.00 0.00; O 0.07 -0.75 -0.62; Zn 0.79 1.20 -1.31; O -0.96 1.74 0.03; In -0.85 -1.86 0.89; O 1.93 1.47 0.22; O 0.62 -1.01 2.17; Zn 2.14 -0.03 1.45; O -2.17 -0.50 1.76; Zn 0.32 2.51 1.31; In -2.90 0.88 0.22; O 2.30 0.22 -2.16; In 1.96 -1.83 -1.69; O -0.34 1.60 -2.83; Zn -0.89 0.23 3.16; O 3.11 -1.10 0.02", "imaginary_wavenumber_cm⁻¹": 359}, "end": {"hydrogen_is": "a hydroxyl", "hydrogen": [{"nearest_O_Å": 0.978, "next_O_Å": 1.88, "between_those_O_Å": 2.7, "nearest_O's_metals": "Zn at 2.07 Å (5 O), In at 2.08 Å (5 O), In at 2.24 Å (6 O)", "Bader_charge_e": 0.57}]}, "end_over_the_start_eV": {"r²SCAN": 0.64, "HSE06": 0.72, "DD-PBE0": 0.72, "HISS": 0.89, "HSE06, relaxed": 0.72}, "barrier_eV": {"r²SCAN": 1.02, "HSE06": 1.14, "DD-PBE0": 1.13, "HISS": 1.32, "HSE06, relaxed": 1.13}, "barrier's_range_across_methods": {"eV": 0.3, "percent_of_their_mean": 26}, "zero-point_change_eV": -0.08, "rates": {"100 °C": {"prefactor_THz": 330.0, "log10_of_the_rate_per_second": {"r²SCAN": 0.8, "HSE06": -0.9, "DD-PBE0": -0.8, "HISS": -3.3, "HSE06, relaxed": -0.8}, "range_in_decades": 4.1, "H's_rate_over_D's": 1.1}, "250 °C": {"prefactor_THz": 300.0, "log10_of_the_rate_per_second": {"r²SCAN": 4.7, "HSE06": 3.5, "DD-PBE0": 3.5, "HISS": 1.8, "HSE06, relaxed": 3.6}, "range_in_decades": 2.9, "H's_rate_over_D's": 1.1}, "400 °C": {"prefactor_THz": 300.0, "log10_of_the_rate_per_second": {"r²SCAN": 6.9, "HSE06": 6.0, "DD-PBE0": 6.0, "HISS": 4.6, "HSE06, relaxed": 6.0}, "range_in_decades": 2.3, "H's_rate_over_D's": 1.1}}}, {"hop": "the proton moves to another O", "saddles_on_the_way": 5, "H_moves_Å": [3.08], "film's_change": {"furthest_move": "O by 1.36 Å", "move_over_0.5_Å": "1 O and 1 Zn", "bonds_broken": "1 In–O and 1 Zn–O", "bonds_made": "1 In–O and 4 Zn–O"}, "saddle": {"its_unstable_mode_moves_most": "H", "hydrogen": [{"nearest_O_Å": 1.171, "next_O_Å": 1.26, "between_those_O_Å": 2.43, "nearest_O's_metals": "Zn at 2.00 Å (4 O), Zn at 2.01 Å (4 O), In at 2.14 Å (5 O)", "Bader_charge_e": 0.6}], "atoms_within_3.5_Å_of_the_moving_H_xyz": "H 0.00 0.00 0.00; O 0.47 0.72 -0.79; O -0.39 -0.84 0.86; Zn 0.30 -1.03 -1.74; Zn -1.37 0.88 1.39; In 2.41 1.24 -0.06; In 1.40 -0.53 2.34; O -1.59 -1.62 -1.81; O 1.31 -2.50 -0.98; O 1.75 1.56 1.88; Zn 0.28 1.67 -2.55; Zn 0.36 -3.01 0.61; O -0.41 0.47 3.14; Zn -1.95 -2.00 1.61; O -0.93 2.80 1.32; O 3.08 -0.74 0.89; O -3.19 0.62 0.76", "imaginary_wavenumber_cm⁻¹": 727}, "end": {"hydrogen_is": "a hydroxyl", "hydrogen": [{"nearest_O_Å": 0.982, "next_O_Å": 1.98, "between_those_O_Å": 2.95, "nearest_O's_metals": "Zn at 2.01 Å (4 O), Zn at 2.01 Å (5 O), In at 2.20 Å (5 O)", "Bader_charge_e": 0.6}]}, "end_over_the_start_eV": {"r²SCAN": 0.38, "HSE06": 0.42, "DD-PBE0": 0.42, "HISS": 0.5, "HSE06, relaxed": 0.41}, "barrier_eV": {"r²SCAN": 1.06, "HSE06": 1.12, "DD-PBE0": 1.13, "HISS": 1.29, "HSE06, relaxed": 1.12}, "barrier's_range_across_methods": {"eV": 0.23, "percent_of_their_mean": 20}, "zero-point_change_eV": -0.17, "rates": {"100 °C": {"prefactor_THz": 6900.0, "log10_of_the_rate_per_second": {"r²SCAN": 1.5, "HSE06": 0.7, "DD-PBE0": 0.6, "HISS": -1.6, "HSE06, relaxed": 0.7}, "range_in_decades": 3.1, "H's_rate_over_D's": 3.5}, "250 °C": {"prefactor_THz": 2200.0, "log10_of_the_rate_per_second": {"r²SCAN": 5.1, "HSE06": 4.5, "DD-PBE0": 4.5, "HISS": 2.9, "HSE06, relaxed": 4.5}, "range_in_decades": 2.2, "H's_rate_over_D's": 2.4}, "400 °C": {"prefactor_THz": 1200.0, "log10_of_the_rate_per_second": {"r²SCAN": 7.2, "HSE06": 6.7, "DD-PBE0": 6.7, "HISS": 5.5, "HSE06, relaxed": 6.7}, "range_in_decades": 1.7, "H's_rate_over_D's": 2.0}}, "notes": ["Its prefactor is unusually large, as the modes are much softer at the saddle. The harmonic rate may be too high, or another of its saddles may limit it."]}]}, {"charge": "−1", "start": {"hydrogen_is": "H on metal", "hydrogen": [{"nearest_O_Å": 2.466, "its_metals": "Zn at 1.65 Å (4 O), Zn at 1.81 Å (4 O)", "Bader_charge_e": -0.46}]}, "search": "22 relaxations at neighbouring places, 13 NEBs and 19 saddles", "ionising": "It can give electrons to the conduction band, as it becomes a hydroxyl. In r²SCAN the lowest such way found has its top 1.01 eV over the start. That is only an upper bound, and has no rate, since the band lies well over its true edge at this k-point.", "hops": [{"hop": "H moves among the metals", "saddles_on_the_way": 1, "H_moves_Å": [3.07], "film's_change": {"furthest_move": "Zn by 0.67 Å", "move_over_0.5_Å": "1 Zn", "bonds_broken": "2 Zn–O"}, "saddle": {"its_unstable_mode_moves_most": "H", "hydrogen": [{"nearest_O_Å": 2.287, "its_metals": "Zn at 1.81 Å (4 O), Zn at 2.09 Å (4 O), Zn at 2.18 Å (3 O), In at 2.32 Å (5 O)", "Bader_charge_e": -0.46}], "atoms_within_3.5_Å_of_the_moving_H_xyz": "H 0.00 0.00 0.00; Zn -0.61 1.71 -0.01; Zn 0.69 -1.92 0.48; Zn -1.38 -0.53 1.59; O -1.43 -1.78 0.09; In -1.56 -0.50 -1.64; O 1.60 1.63 0.40; O -0.41 1.26 -1.94; Zn 1.55 1.01 -1.46; O 0.47 -0.90 2.15; O -2.63 0.96 -0.27; In 1.92 0.67 2.31; O 2.64 -0.40 -2.23; O 1.51 -3.03 -0.89", "imaginary_wavenumber_cm⁻¹": 363}, "end": {"hydrogen_is": "H on metal", "hydrogen": [{"nearest_O_Å": 2.296, "its_metals": "Zn at 1.62 Å (3 O), Zn at 1.66 Å (3 O)", "Bader_charge_e": -0.44}]}, "end_over_the_start_eV": {"r²SCAN": 0.48, "HSE06": 0.39, "DD-PBE0": 0.39, "HISS": 0.29, "HSE06, relaxed": 0.41}, "barrier_eV": {"r²SCAN": 0.84, "HSE06": 0.75, "DD-PBE0": 0.76, "HISS": 0.8, "HSE06, relaxed": 0.76}, "barrier's_range_across_methods": {"eV": 0.09, "percent_of_their_mean": 11}, "zero-point_change_eV": -0.02, "rates": {"100 °C": {"prefactor_THz": 12.0, "log10_of_the_rate_per_second": {"HSE06": 2.9, "DD-PBE0": 2.9, "HISS": 2.3, "HSE06, relaxed": 2.8}, "range_in_decades": 0.7, "H's_rate_over_D's": 1.5}, "250 °C": {"prefactor_THz": 10.0, "log10_of_the_rate_per_second": {"HSE06": 5.8, "DD-PBE0": 5.7, "HISS": 5.3, "HSE06, relaxed": 5.7}, "range_in_decades": 0.5, "H's_rate_over_D's": 1.4}, "400 °C": {"prefactor_THz": 9.5, "log10_of_the_rate_per_second": {"HSE06": 7.4, "DD-PBE0": 7.3, "HISS": 7.0, "HSE06, relaxed": 7.3}, "range_in_decades": 0.4, "H's_rate_over_D's": 1.3}}, "notes": ["At the saddle, in r²SCAN, the highest filled level lies over the conduction edge or within 0.3 eV of it, so in a larger cell the band may take its electrons.", "At the end, in r²SCAN, the highest filled level lies over the conduction edge or within 0.3 eV of it, so in a larger cell the band may take its electrons."]}, {"hop": "H moves among the metals", "saddles_on_the_way": 1, "H_moves_Å": [3.54], "film's_change": {"furthest_move": "O by 0.88 Å", "move_over_0.5_Å": "1 O", "bonds_broken": "1 In–O", "bonds_made": "1 Zn–O"}, "saddle": {"its_unstable_mode_moves_most": "H", "hydrogen": [{"nearest_O_Å": 2.107, "its_metals": "Zn at 1.72 Å (4 O), In at 1.86 Å (5 O), Zn at 2.00 Å (4 O)", "Bader_charge_e": -0.4}], "atoms_within_3.5_Å_of_the_moving_H_xyz": "H 0.00 0.00 0.00; Zn 0.11 -1.05 1.37; In -1.52 0.04 -1.06; Zn 1.07 1.67 0.22; O 1.96 -0.31 0.69; O -0.67 2.01 -0.71; O -1.96 -0.99 0.88; O 0.74 -1.09 -2.22; Zn 2.38 -0.27 -1.46; O 0.38 -2.90 0.49; O 2.56 1.65 -1.07; O -0.66 -0.67 3.17; Zn 2.40 -2.30 0.53; O -2.07 -1.93 -1.90; In -0.05 -2.99 -1.67; Zn -2.54 0.09 2.34", "imaginary_wavenumber_cm⁻¹": 214}, "end": {"hydrogen_is": "H on metal", "hydrogen": [{"nearest_O_Å": 2.256, "its_metals": "In at 1.80 Å (5 O), Zn at 2.07 Å (4 O), In at 2.31 Å (6 O)", "Bader_charge_e": -0.41}]}, "end_over_the_start_eV": {"r²SCAN": 1.24, "HSE06": 1.18, "DD-PBE0": 1.19, "HISS": 1.24, "HSE06, relaxed": 1.2}, "barrier_eV": {"r²SCAN": 1.53, "HSE06": 1.57, "DD-PBE0": 1.58, "HISS": 1.7, "HSE06, relaxed": 1.58}, "barrier's_range_across_methods": {"eV": 0.17, "percent_of_their_mean": 11}, "zero-point_change_eV": -0.01, "rates": {"100 °C": {"prefactor_THz": 13.0, "log10_of_the_rate_per_second": {"HSE06": -8.1, "DD-PBE0": -8.2, "HISS": -9.9, "HSE06, relaxed": -8.2}, "range_in_decades": 1.8, "H's_rate_over_D's": 1.0}, "250 °C": {"prefactor_THz": 13.0, "log10_of_the_rate_per_second": {"HSE06": -2.0, "DD-PBE0": -2.1, "HISS": -3.3, "HSE06, relaxed": -2.1}, "range_in_decades": 1.3, "H's_rate_over_D's": 1.1}, "400 °C": {"prefactor_THz": 14.0, "log10_of_the_rate_per_second": {"HSE06": 1.4, "DD-PBE0": 1.3, "HISS": 0.4, "HSE06, relaxed": 1.3}, "range_in_decades": 1.0, "H's_rate_over_D's": 1.1}}, "notes": ["At the saddle, in r²SCAN, the highest filled level lies over the conduction edge or within 0.3 eV of it, so in a larger cell the band may take its electrons.", "At the end, in r²SCAN, the highest filled level lies over the conduction edge or within 0.3 eV of it, so in a larger cell the band may take its electrons."]}]}], "note_on_the_runs": "A run of rough relaxations has up to four, with the time of all and the steps of the longest.", "run_times": ["rough r²SCAN relaxations of a search, in our DFT code, 10 runs (163 atoms): 133 to 492 s each on 8 vCPUs (AMD EPYC, Intel Xeon).", "rough r²SCAN bands, with their saddles and descents, in our DFT code, 48 runs (163 atoms): 96 to 2,102 s each on 8 vCPUs (AMD EPYC).", "r²SCAN saddle search and single point, in our DFT code, 6 runs (163 atoms): 276 to 924 s each on 8 vCPUs (AMD EPYC).", "single points in HSE06, DD-PBE0, HISS, with the search for lower states, in our DFT code, 10 runs (163 atoms): 35 to 99 s each on one H200.", "HSE06 saddle search and single point, in our DFT code, 5 runs (163 atoms): 24 to 28 s each on one H200.", "r²SCAN relaxation and single point, in our DFT code, 5 runs (163 atoms): 224 to 331 s each on 8 vCPUs (AMD EPYC, Intel Xeon).", "HSE06 relaxation and single point, in our DFT code, 5 runs (163 atoms): 19 to 28 s each on one H200.", "the whole cell's rough r²SCAN force constants, by finite differences, in our DFT code, 7 runs (163 atoms): 147 to 171 s each on one H200.", "the whole cell's rough r²SCAN force constants, by finite differences, in our DFT code, 3 runs (163 atoms): 166 to 216 s each on one H100.", "single points in r²SCAN, HSE06, DD-PBE0, HISS, with the search for lower states, in our DFT code, 5 runs (163 atoms): 38 to 73 s each on one H100."]}